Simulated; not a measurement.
{"title": "Selective deposition: binding and first reactions of AcOH [acetic acid] on bare C54-TiSi₂(001)", "notation": "A star marks what is bound to the surface. OAc is acetato.", "series": [{"series": "Selective deposition: AcOH [acetic acid] on each surface", "what_changes": "the surface"}, {"series": "Selective deposition: each inhibitor on bare C54-TiSi₂(001)", "what_changes": "the inhibitor"}], "method": {"slab": "The slab was cut from the bulk crystal, with 4 atomic layers. The lowest 2 are held at the bulk's places. For this record DFT relaxed all but the 48 held atoms of the slab's 96 (Ti₃₂Si₆₄), in a periodic cell of 12.55 by 12.62 Å at 98° (1.57 nm²) that is 25 Å high.", "dft": "Plane-wave PAW DFT, with a cutoff of 540 eV (around which the plane waves fade out), a 3×3 mesh of k-points centred on Γ, Gaussian smearing of 0.2 eV and a dipole correction. Each gas is one molecule in a box, at the same cutoff. Structures were converged on r²SCAN+rVV10's own forces, to 0.03 eV/Å unless a doubt says otherwise, by our optimiser, in which a learned potential only chooses the next point. Each energy is then a single point with a search for lower electronic states, magnetic ones included. The values in optB88-vdW, rev-vdW-DF2 and RPBE are such single points on r²SCAN+rVV10's structures, and not those methods' own minima or saddles. RPBE has no dispersion term, so can put a state that dispersion binds, as it does a large adsorbed molecule, far too high.", "search_for_poses": "Poses of the whole molecule were proposed by the learned potential PET-MAD-S 1.6.0 and another learned potential, from 240 starts and by brief heating. DFT relaxed 6 of the lowest. The bound state is the lowest that stayed whole, of those and of the reactions' own starts, and a lower one may exist.", "search_for_reactions": "The sorts of reaction were chosen by rule, from the molecule's groups and the face's sites. Each was searched with the potential PET-MAD (PET-MAD-S 1.6, learned from r²SCAN without spin), with D3(BJ) added, from many docked starts at a few sites of each kind and from the lowest poses, by climbing from half-made bonds and by driving them. DFT followed the likeliest paths of the likeliest sorts, going by their tops and by how firmly their products are held. A product is its own path's, and a lower one may lie at another site. A saddle has a negative curvature in DFT, and was followed down on both sides. No barrier was searched for between the gas, the bound state and a path's own start. A lower path, or another reaction altogether, may exist.", "warnings": "The optimiser's points go through the program's interface for dynamics, which can warn of a trajectory's energy whenever the search jumps to an unrelated structure. A real change of electronic state at a given structure shows against its single point, and is then listed as a doubt.", "states": "All of these are r²SCAN+rVV10's, unless a key names another method. An atom's number is its place in the cell, and a bonded neighbour is any atom within about 1.3 times the sum of the covalent radii, which at a saddle can be a mere contact. Energies count from the surface before the step, with any arriving gas far away. An imaginary wavenumber is from DFT's curvature along a direction that the optimiser's model gave, so its size is a lower limit. Atoms' moments are Hirshfeld's. Where a molecule has no bound empty level, its LUMO is a state of its box. The dipole is the whole cell's, and is positive where its positive end is on top. Lists of vibrations hold the other atoms still, and so can give a smaller imaginary one. Positions are those of the molecule and the atoms that hold it, with the vacuum along +z."}, "known_errors": ["This method's transition states missed our check against measurements: r²SCAN+rVV10 put 18 of 19, mostly of small molecules on silicon and metals, lower against the gas than experiments do, and was off by 0.38 eV on average (76% of their mean size, or 3.7 decades in a rate at 250 °C), and rev-vdW-DF2 by 0.30 eV (59%). A second check judged r²SCAN+rVV10's mean errors by pass marks that we fixed beforehand. Its measurements are mostly of small molecules, and its desorptions mostly of weakly bound ones, near 200 K. The 55 free-energy barriers to desorption from metals were 22% off, mostly too high, which passes, but is no better than guessing one value for all (rev-vdW-DF2 was 30% off, mostly too low, and misses). Without Au and Ag r²SCAN+rVV10's error is 32%, which would miss. The 31 on bare oxides and graphite were 18% off, which passes (rev-vdW-DF2 was 29% off, and misses). The 20 prefactors of desorption were 1.5 decades off, mostly too high, which only just passes, but is no better than guessing one value for all. The 16 free-energy barriers to a first reaction on metals were 26% off, mostly too low, which misses (rev-vdW-DF2 was 26% off, mostly too low, and misses). The 14 free-energy barriers to a layer's decomposition on metals were 51% off, mostly too high, which misses, and is no better than guessing one value for all (rev-vdW-DF2 was 50% off, and misses). The worst was four times too high, in a perfect layer that left its fragments no free site, and 3 more layers gave no value. The 10 chances that a precursor reacts at a collision were 4.2 decades off, too high in 8, which misses, and is no better than guessing one value for all (rev-vdW-DF2 was 4.0 decades off, too high in 8, and misses). About half of those references are our estimates from the dose that saturates a face, whereas the calculation is for its best site. The 12 chances that H₂ or CH₄ reacts at a collision with a metal were 1.6 decades off, too high in 12, which passes (rev-vdW-DF2 was 1.0 decades off, too high in 10, and passes). The 43 full layers' densities were 27% off, which misses. On metals the outcome was right for 42 of 43 molecules that react on heating, and 18 of 27 that leave whole, which misses. Another 5 of its slowest cases hadn't ended. No rate was checked for a precursor of Mo, Ru or Hf, on a native oxide, or for any precursor on a layer.", "In r²SCAN+rVV10, 39 bound states moved by 0.02 eV on average (1% of the binding), and by 0.2 eV at most. The tops of 34 fastest reactions moved by 0.11 eV (11% of the barrier): four were lower by 0.1 to 0.5 eV, and three were higher, the worst by 0.8 and 1.2 eV. Once a slower reaction's top fell by 0.5 eV, which made it the fastest. Both searches share their potentials and their rules for sites, so they can miss the same path.", "Outside the rates, energies are electronic ones, extrapolated to no smearing, with no zero-point, thermal or entropy terms and no spin–orbit coupling. They hold for this slab and coverage, and the slab's size wasn't varied for this case.", "The face is one ideal slab, without steps, defects or impurities other than any that its description names, and it carries one such molecule in each cell.", "These are calculated steps on ideal slabs, and no forecast of whether or where a film grows, even where the methods agree. A rule that we built on such steps called 22 of 50 published cases of selective deposition rightly (44%), where always saying “no selectivity” gets 25.", "The TiSi₂(001) slab isn't in its lowest form. The values here count from the slab as it was prepared, unless they say otherwise. We didn't test whether a state has taken a lower form."], "doubts": ["Some of these results are doubtful; see the notes after them."], "binding": {"value": {"quantity": "adsorption energy, which is negative where it binds. With its sign turned it's the barrier to desorption, if none lies in the way of adsorption", "eV": {"r²SCAN+rVV10": -2.24, "optB88-vdW": -2.1, "rev-vdW-DF2": -2.06, "RPBE": -0.93}, "agreement": "The slab's 3 methods with dispersion agree on the sign, and span 0.18 eV, or 8% of r²SCAN+rVV10's value. RPBE, without dispersion, has the same sign as r²SCAN+rVV10."}, "relaxed_poses_above_the_lowest_in_r²SCAN+rVV10_eV": "0.00, 0.17, 0.17, 0.31, 0.48, 0.55. These are the relaxations' own energies, before any search for a lower magnetic state.", "held_by": "1 bond between its O and the face's Si, 1 bond between its C and the face's Si and 2 bonds between its O and the face's Ti", "shortest_distances_Å": {"its O to the face's Si": 1.83, "its C to the face's Si": 1.98, "its O to the face's Ti": 2.15}, "its_most_stretched_bond": "C–O, by 18%", "states": {"the surface alone": {"bonded_neighbours_Å": {"Si83": "Si95 2.50, Si57 2.60, Si89 2.72, Si93 2.83, Ti51 2.55, Ti79 2.70, Ti75 2.79, Ti73 2.80", "Si95": "Si83 2.50, Si71 2.60, Si88 2.72, Si84 2.85, Ti51 2.55, Ti75 2.71, Ti79 2.79, Ti80 2.80"}, "bader_charges_e": {"Si83": -0.58, "Si95": -0.58}, "work_function_eV": 3.84, "dipole_e_Å": 0.05}, "the free molecule": {"bonded_neighbours_Å": {"C98": "O99 1.20, O100 1.36, C97 1.50", "O99": "C98 1.20"}, "bader_charges_e": {"C98": 1.64, "O99": -1.23}, "homo_lumo_gap_eV": {"r²SCAN+rVV10": 6.05}}, "the bound molecule": {"bonded_neighbours_Å": {"Si83": "C98 1.98, Si93 2.51, Si57 2.53, Si89 2.63, Ti73 2.62, Ti51 2.64, Ti75 2.84, Ti79 2.93", "Si95": "O99 1.83, Si71 2.51, Si84 2.57, Si88 2.60, Ti51 2.59, Ti80 2.62, Ti79 2.69, Ti75 3.00", "C98": "O99 1.42, O100 1.48, C97 1.50, Si83 1.98", "O99": "C98 1.42, Si95 1.83, Ti79 2.30"}, "bader_charges_e": {"Si83": 0.14, "Si95": 0.14, "C98": 0.33, "O99": -1.37, "sum over the atoms from the gas": -1.53}, "work_function_eV": 3.53, "dipole_e_Å": 0.31}}, "vibrations": {"method": "r²SCAN+rVV10, harmonic, with imaginary wavenumbers written as negative", "moving_atoms": "C2H4O2Si2", "zero_point_energy_less_the_reactants_eV": 0.04, "wavenumbers_per_cm": [3677, 3111, 3084, 3001, 1469, 1462, 1387, 1257, 1130, 1079, 1037, 860, 775, 628, 554, 516, 451, 403, 374, 358, 294, 279, 252, 242, 233, 199, 196, 157, 133, 128]}, "positions_Å": "Ti75 9.39 5.42 12.48; Ti79 13.89 7.10 12.47; Si83 12.15 4.75 12.50; Si95 11.28 7.74 12.45; C97 12.48 5.27 15.47; C98 11.79 5.71 14.20; O99 12.11 7.06 13.93; O100 10.33 5.62 14.40; H101 12.18 5.90 16.31; H102 13.56 5.34 15.35; H103 12.22 4.23 15.69; H104 10.06 6.29 15.04"}, "reactions": [{"sort": "scission of its O–H bond", "equation": "AcOH → OAc* + H*, by O–H scission", "reacting_bonds": {"where_the_path's_search_began": "over one Ti atom", "bonds_to_break": ["O100–H104"], "pairs_that_the_search_drew_together": ["H104–Ti77", "O100–Ti77"]}, "outcome": "One saddle was found on the path. DFT relaxed another start to a lower form of the product than the path's end, and that gives the reaction energy. No way to it was joined.", "doubts": ["Some of these results are doubtful; see the notes after them."], "values": [{"quantity": "barrier, from the bound molecule to the highest saddle", "eV": {"r²SCAN+rVV10": 0.88, "optB88-vdW": 0.85, "rev-vdW-DF2": 0.81, "RPBE": 0.88}, "agreement": "The slab's 3 methods with dispersion span 0.07 eV, or 8% of r²SCAN+rVV10's value."}, {"quantity": "energy of the highest saddle, from the reactants apart", "eV": {"r²SCAN+rVV10": -1.36, "optB88-vdW": -1.25, "rev-vdW-DF2": -1.25, "RPBE": -0.05}, "agreement": "The slab's 3 methods with dispersion agree on the sign, and span 0.11 eV, or 8% of r²SCAN+rVV10's value. RPBE, without dispersion, has the same sign as r²SCAN+rVV10."}, {"quantity": "reaction energy with all the products on the surface, from the reactants apart", "eV": {"r²SCAN+rVV10": -2.86, "optB88-vdW": -2.76, "rev-vdW-DF2": -2.7, "RPBE": -1.51}, "agreement": "The slab's 3 methods with dispersion agree on the sign, and span 0.16 eV, or 6% of r²SCAN+rVV10's value. RPBE, without dispersion, has the same sign as r²SCAN+rVV10."}], "notes": ["In optB88-vdW the atoms' moments differ much from r²SCAN+rVV10's in the saddle.", "In rev-vdW-DF2 the atoms' moments differ much from r²SCAN+rVV10's in the saddle.", "In RPBE the atoms' moments differ much from r²SCAN+rVV10's in the saddle."], "states": [{"state": "the path's start", "is": "a minimum", "energy_eV": -2.07, "lengths_Å": {"O100–H104": 0.97, "H104–Ti77": 2.71, "O100–Ti77": 2.18}, "bonded_neighbours_Å": {"Ti77": "O100 2.18, 8 Si at 2.57 to 2.97", "O100": "H104 0.97, C98 1.51, Ti77 2.18", "H104": "O100 0.97"}, "bader_charges_e": {"Ti77": 1.33, "O100": -1.14, "H104": 0.59, "sum over the atoms from the gas": -1.54}, "work_function_eV": 3.51, "dipole_e_Å": 0.33, "other_bonds_since_the_reactants": "Ti73–O99, Si81–C98 and Si93–O99 formed, and Si81–Si93 parted"}, {"state": "the saddle", "is": "a saddle", "energy_eV": -1.36, "lengths_Å": {"O100–H104": 1.35, "H104–Ti77": 2.11, "O100–Ti77": 2.04}, "imaginary_wavenumber_per_cm": 1269, "bonded_neighbours_Å": {"Ti77": "O100 2.04, H104 2.11, 8 Si at 2.56 to 3.17", "O100": "C98 1.42, Ti77 2.04", "H104": "Si94 1.77, Ti77 2.11"}, "bader_charges_e": {"Ti77": 1.39, "O100": -1.11, "H104": 0.03, "sum over the atoms from the gas": -2.0}, "moments_muB": {"cell": 1.16, "Ti77": 0.02, "O100": 0.0, "H104": 0.0}, "work_function_eV": 3.87, "dipole_e_Å": 0.01, "other_bonds_since_the_reactants": "Ti73–O99, Si81–C98, Si93–O99 and Si94–H104 formed, and Si81–Si93 parted"}, {"state": "the path's end", "is": "a minimum", "energy_eV": -2.71, "lengths_Å": {"O100–H104": 4.0, "H104–Ti77": 3.84, "O100–Ti77": 1.89}, "bonded_neighbours_Å": {"Ti77": "O100 1.89, 8 Si at 2.64 to 2.97", "O100": "C98 1.39, Ti77 1.89", "H104": "Si94 1.68, Ti78 1.96"}, "bader_charges_e": {"Ti77": 1.47, "O100": -1.16, "H104": -0.67, "sum over the atoms from the gas": -2.75}, "work_function_eV": 3.92, "dipole_e_Å": -0.03, "other_bonds_since_the_reactants": "Ti73–O99, Ti78–H104, Si81–C98, Si93–O99 and Si94–H104 formed, and Si81–Si93 parted"}, {"state": "the products together on the surface", "bonded_neighbours_Å": {"Ti77": "O100 1.89, 8 Si at 2.62 to 2.95", "O100": "C98 1.39, Ti77 1.89", "H104": "Si82 1.65, Ti78 1.96"}, "bader_charges_e": {"Ti77": 1.47, "O100": -1.16, "H104": -0.69}, "work_function_eV": 3.97, "dipole_e_Å": -0.07}], "vibrations_at_its_top": {"method": "r²SCAN+rVV10, harmonic, with imaginary wavenumbers written as negative", "moving_atoms": "C2H4O2Si3Ti", "zero_point_energy_less_the_reactants_eV": -0.15, "wavenumbers_per_cm": [3100, 3094, 3012, 1468, 1461, 1383, 1156, 1110, 1083, 1020, 931, 853, 811, 677, 610, 531, 489, 427, 374, 342, 305, 278, 272, 242, 239, 234, 217, 196, 187, 183, 176, 164, 149, 116, 103, -1275]}, "positions_Å": {"the saddle": "Ti73 0.39 2.39 12.40; Ti77 5.04 3.93 12.46; Si81 2.95 1.55 12.46; Si93 2.16 4.50 12.48; Si94 5.87 1.18 12.50; C97 2.73 1.83 15.44; C98 3.01 2.56 14.15; O99 1.96 3.53 13.93; O100 4.28 3.19 14.19; H101 3.50 1.07 15.60; H102 1.76 1.35 15.41; H103 2.76 2.54 16.27; H104 5.03 2.21 13.67", "the products together on the surface": "Ti73 0.43 2.42 12.48; Ti77 4.96 3.91 12.54; Ti78 8.49 0.73 12.44; Si81 3.12 1.63 12.51; Si82 6.87 -1.35 12.43; Si93 2.08 4.53 12.47; C97 2.80 2.00 15.49; C98 3.00 2.68 14.16; O99 1.79 3.50 13.88; O100 4.10 3.52 14.17; H101 3.66 1.36 15.70; H102 1.90 1.37 15.47; H103 2.70 2.74 16.28; H104 7.36 -0.34 13.64"}, "notes_on_the_results": {"doubts": ["By the path's start, Si81–Si93 parted too. The energies include that.", "By the path's end, Si94–H104 formed too. The energies include that."]}}, {"sort": "scission of one of its C–H bonds", "equation": "AcOH → C₂H₃O₂* + H*, by C–H scission", "reacting_bonds": {"where_the_path's_search_began": "at a C bonded to one C and three H, over one Si atom", "bonds_to_break": ["C97–H102"], "pairs_that_the_search_drew_together": ["H102–Si81", "C97–Si81"]}, "outcome": "One saddle was found on the path.", "values": [{"quantity": "barrier, from the bound molecule to the highest saddle", "eV": {"r²SCAN+rVV10": 1.79, "optB88-vdW": 1.68, "rev-vdW-DF2": 1.65, "RPBE": 1.44}, "agreement": "The slab's 3 methods with dispersion span 0.14 eV, or 8% of r²SCAN+rVV10's value."}, {"quantity": "energy of the highest saddle, from the reactants apart", "eV": {"r²SCAN+rVV10": -0.45, "optB88-vdW": -0.42, "rev-vdW-DF2": -0.41, "RPBE": 0.5}, "agreement": "The slab's 3 methods with dispersion agree on the sign, and span 0.04 eV, or 9% of r²SCAN+rVV10's value. RPBE, without dispersion, has the opposite sign to r²SCAN+rVV10."}, {"quantity": "reaction energy with all the products on the surface, from the reactants apart", "eV": {"r²SCAN+rVV10": -0.92, "optB88-vdW": -0.93, "rev-vdW-DF2": -0.87, "RPBE": -0.09}, "agreement": "The slab's 3 methods with dispersion agree on the sign, and span 0.06 eV, or 7% of r²SCAN+rVV10's value. RPBE, without dispersion, has the same sign as r²SCAN+rVV10."}], "states": [{"state": "the saddle", "is": "a saddle", "energy_eV": -0.45, "lengths_Å": {"C97–H102": 1.61, "H102–Si81": 1.78, "C97–Si81": 3.17}, "imaginary_wavenumber_per_cm": 1047, "bonded_neighbours_Å": {"Si81": "H102 1.78, Si58 2.50, Si94 2.54, Si90 2.77, Ti74 2.60, Ti49 2.61, Ti77 2.61, Ti73 3.09", "C97": "H103 1.08, H101 1.08, C98 1.39", "H102": "Si81 1.78"}, "bader_charges_e": {"Si81": -0.27, "C97": -0.05, "H102": -0.26, "sum over the atoms from the gas": -0.75}, "work_function_eV": 3.87, "dipole_e_Å": 0.02, "other_bonds_since_the_reactants": "Ti73–O99 formed, and Si81–Si93 parted"}, {"state": "the path's end", "is": "a minimum", "energy_eV": -0.92, "lengths_Å": {"C97–H102": 3.29, "H102–Si81": 1.64, "C97–Si81": 4.16}, "bonded_neighbours_Å": {"Si81": "H102 1.64, Si58 2.55, Si94 2.59, Si90 2.81, Ti49 2.59, Ti74 2.61, Ti77 2.63, Ti73 3.03", "C97": "H101 1.08, H103 1.08, C98 1.34", "H102": "Si81 1.64, Ti77 1.97"}, "bader_charges_e": {"Si81": 0.03, "C97": 0.03, "H102": -0.69, "sum over the atoms from the gas": -1.31}, "work_function_eV": 4.3, "dipole_e_Å": -0.36, "other_bonds_since_the_reactants": "Ti73–O99 and Ti77–H102 formed, and Si81–Si93 parted"}], "notes_on_the_results": {"doubts": ["By the path's end, Si81–Si93 parted too. The energies include that."]}}], "rates": {"about": "Rates are by transition-state theory, from each named method's energies on r²SCAN+rVV10's structures, with a value for each temperature. The spread is the range of the methods' logarithms. rev-vdW-DF2 and optB88-vdW are close kin, so their agreement shows little. Gases are ideal, with their translation, rigid rotation, symmetry number and spin. Calculated vibrations are r²SCAN+rVV10's harmonic ones, of the whole molecule and of the surface's light atoms that it engages. A small imaginary one counts as real, and any under 50 cm⁻¹ is raised to that. Estimated vibrations come from a rule of ours, which turns a gas's rigid motions into soft vibrations and is fitted to calculated ones, so their prefactors are only typical ones. On 919 calculated states, most of them outside that fit, it misses the free energy's thermal part by 12% on average (about 13-fold in a rate at 280 °C), and by far more with bulky ligands, so it's shifted to match a like calculated state where there is one. Every site is taken to cover 0.2 nm², to match the calculated one, to ignore its neighbours and to trap each molecule that strikes it while it's empty. Desorption follows from that by detailed balance. “At once” marks a constant over kT/h, about 10¹³ s⁻¹, where this theory fails and no spread is given. A reaction's rate is how fast an unreacted site is converted for good, if that were its only reaction. A product can fall back until its by-product leaves, or until a further step uses it up, which is assumed to take a second. Only the time that a site spends unreacted is counted, so a rate can exceed that step's. An H atom that splits off an arriving molecule on a metal is assumed not to return. The rate includes the wait for a molecule, so it can't exceed the collisions, and methods that all reach that limit may still differ on the barrier. Tunnelling, other conformers and a weakly bound molecule's free gliding are left out, so the spread isn't the whole error. These are single steps on an ideal face, and not rates of growth.", "celsius": [150, 250, 350, 450], "gas_pressure_Pa": 10, "log10_collisions_with_a_site_per_second": [4.5, 4.5, 4.4, 4.4], "the_whole_molecule": {"vibrations": "calculated", "entropy_of_adsorption_J_per_mol_K_at_250_C_and_1_bar": -221, "desorption": {"log10_prefactor_per_second_at_250_C": 19.8, "arrhenius_activation_energy_eV_at_250_C": {"r²SCAN+rVV10": 2.18, "rev-vdW-DF2": 2.0, "optB88-vdW": 2.04}, "log10_rate_constant_per_second": {"r²SCAN+rVV10": [-6.2, -1.2, 2.1, 4.5], "rev-vdW-DF2": [-4.1, 0.5, 3.6, 5.8], "optB88-vdW": [-4.6, 0.1, 3.3, 5.5], "spread": [2.1, 1.7, 1.5, 1.3]}}, "log10_share_of_sites_taken_if_it_did_not_react": {"r²SCAN+rVV10": [0.0, 0.0, 0.0, -0.4], "rev-vdW-DF2": [0.0, 0.0, -0.1, -1.4], "optB88-vdW": [0.0, 0.0, 0.0, -1.1], "spread": [0.0, 0.0, 0.1, 1.0]}}, "reactions": [{"equation": "AcOH → OAc* + H*, by O–H scission", "vibrations": "calculated", "over_its_transition_state_from_the_bound_molecule": {"log10_prefactor_per_second_at_250_C": 13.0, "arrhenius_activation_energy_eV_at_250_C": {"r²SCAN+rVV10": 0.72, "rev-vdW-DF2": 0.65, "optB88-vdW": 0.69}, "log10_rate_constant_per_second": {"r²SCAN+rVV10": [4.5, 6.1, 7.2, 8.0], "rev-vdW-DF2": [5.3, 6.8, 7.8, 8.5], "optB88-vdW": [4.8, 6.4, 7.4, 8.2], "spread": [0.8, 0.7, 0.6, 0.5]}}, "log10_reverse_rate_constant_per_second": {"r²SCAN+rVV10": [-4.0, -0.6, 1.6, 3.3], "rev-vdW-DF2": [-3.5, -0.2, 2.0, 3.6], "optB88-vdW": [-4.2, -0.8, 1.5, 3.2], "spread": [0.7, 0.6, 0.5, 0.4]}, "log10_chance_that_a_colliding_molecule_reacts_before_it_leaves": {"r²SCAN+rVV10": [0.0, 0.0, 0.0, 0.0], "rev-vdW-DF2": [0.0, 0.0, 0.0, 0.0], "optB88-vdW": [0.0, 0.0, 0.0, 0.0], "spread": [0.0, 0.0, 0.0, 0.0]}, "log10_rate_per_site_per_second_if_it_were_the_only_reaction": {"r²SCAN+rVV10": [4.2, 4.5, 4.4, 4.4], "rev-vdW-DF2": [4.5, 4.5, 4.4, 4.4], "optB88-vdW": [4.3, 4.5, 4.4, 4.4], "spread": [0.3, 0.0, 0.0, 0.0]}}, {"equation": "AcOH → C₂H₃O₂* + H*, by C–H scission", "note": "By r²SCAN+rVV10 at 150 °C its H could return within a second, so its rate holds only if that H is carried off.", "vibrations": "calculated and estimated", "over_its_transition_state_from_the_bound_molecule": {"log10_prefactor_per_second_at_250_C": 13.0, "log10_rate_constant_per_second": {"r²SCAN+rVV10": [-6.4, -2.7, -0.1, 1.7], "rev-vdW-DF2": [-4.7, -1.3, 1.0, 2.7], "optB88-vdW": [-5.1, -1.6, 0.7, 2.4], "spread": [1.7, 1.4, 1.1, 1.0]}}, "log10_rate_per_site_per_second_if_it_were_the_only_reaction": {"r²SCAN+rVV10": [-6.4, -2.7, -0.1, 1.3], "rev-vdW-DF2": [-4.7, -1.3, 0.9, 1.2], "optB88-vdW": [-5.1, -1.6, 0.7, 1.3], "spread": [1.7, 1.4, 1.0, 0.1]}}]}, "notes_on_the_results": {"doubts": ["This four-layer slab takes a slight (2×1) distortion, which is calculated and not a measured one.", "The face has rearranged under the bound molecule, in that 3 of its Si–Si bonds parted. The binding includes that, and no barrier to it was searched for."]}, "run_times": ["placing of the adsorbate's starts, by geometry alone: 3 s on 4 vCPUs (AMD EPYC).", "relaxations with a learned potential, and not DFT, 2 runs (104 atoms): 3 to 33 s each on one shared H100.", "anneals by molecular dynamics, and relaxations with a learned potential, and not DFT, 3 runs (104 atoms): 11 to 59 s each on one shared H100.", "search for poses with the learned potential PET-MAD-S 1.6.0 and D3 (104 atoms): 1,480 s on 16 vCPUs (AMD EPYC).", "r²SCAN+rVV10 relaxation, with the learned potential PET-MAD choosing the steps, 9 runs (96 to 104 atoms): 130 to 383 s each on 16 vCPUs (AMD EPYC).", "r²SCAN+rVV10 single point, with a search for lower electronic states, 10 runs (96 to 104 atoms): 733 to 1,773 s each on 16 vCPUs (AMD EPYC, Intel Xeon).", "r²SCAN+rVV10 relaxation of a molecule in the DFT code, with the learned potential PET-MAD choosing the steps (8 atoms): 23 s on 8 vCPUs (AMD EPYC).", "r²SCAN+rVV10 single point of a molecule in the DFT code, with a search for lower electronic states (8 atoms): 25 s on 8 vCPUs (AMD EPYC).", "search for the step's paths with the learned potential PET-MAD and D3(BJ), 2 runs (104 atoms): 3,599 to 5,026 s each on 16 vCPUs (AMD EPYC).", "r²SCAN+rVV10 search for saddles and their ends in the DFT code, with the learned potential PET-MAD choosing the steps, 2 runs (104 atoms): 4,289 to 4,778 s each on 16 vCPUs (AMD EPYC).", "rev-vdW-DF2 single point of a molecule in the DFT code, with a search for lower electronic states (8 atoms): 15 s on 8 vCPUs (AMD EPYC).", "optB88-vdW single point of a molecule in the DFT code, with a search for lower electronic states (8 atoms): 12 s on 8 vCPUs (AMD EPYC).", "RPBE single point of a molecule in the DFT code, with a search for lower electronic states (8 atoms): 7 s on 8 vCPUs (AMD EPYC).", "rev-vdW-DF2 single point, with a search for lower electronic states, 3 runs (96 to 104 atoms): 243 to 611 s each on 16 vCPUs (AMD EPYC, Intel Xeon).", "optB88-vdW single point, with a search for lower electronic states, 3 runs (96 to 104 atoms): 268 to 1,122 s each on 16 vCPUs (AMD EPYC, Intel Xeon).", "RPBE single point, with a search for lower electronic states, 3 runs (96 to 104 atoms): 242 to 471 s each on 16 vCPUs (AMD EPYC).", "rev-vdW-DF2 single points on 3 structures in the DFT code, with a search for lower electronic states (104 atoms): 579 s on 32 vCPUs (AMD EPYC).", "optB88-vdW single points on 3 structures in the DFT code, with a search for lower electronic states (104 atoms): 708 s on 32 vCPUs (AMD EPYC).", "RPBE single points on 3 structures in the DFT code, with a search for lower electronic states (104 atoms): 575 s on 32 vCPUs (AMD EPYC).", "rev-vdW-DF2 single points on 3 structures in the DFT code, with a search for lower electronic states (104 atoms): 1,141 s on 16 vCPUs (AMD EPYC).", "optB88-vdW single points on 3 structures in the DFT code, with a search for lower electronic states (104 atoms): 1,207 s on 16 vCPUs (AMD EPYC).", "RPBE single points on 3 structures in the DFT code, with a search for lower electronic states (104 atoms): 1,551 s on 16 vCPUs (AMD EPYC).", "r²SCAN+rVV10 force constants by finite differences in the DFT code, 8 runs (96 to 104 atoms): 417 to 7,354 s each on 16 vCPUs (AMD EPYC, Intel Xeon).", "r²SCAN+rVV10 force constants by finite differences in the DFT code (8 atoms): 162 s on 8 vCPUs (AMD EPYC)."]}